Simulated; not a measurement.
{"formula": "Na3ScF6", "space_group": "P2_1/c", "property": "doping limits", "method": {"name": "r²SCAN supercells of the charged native defects, at one k-point, corrected for their size, and set against HSE06's band edges", "program": "VASP 6.6.1, with our DFT code for the band edges and the permittivity, and pydefect 0.10.1 for the correction", "known_error": "Where two crystals' limits differed by 0.75 eV or more, the one with the lower value had reached the higher measured carrier density in 26 of 26 p-type pairs, mostly against three oxides, and 36 of 47 n-type ones, and in wide gaps the limits can be too hopeful by 0.7 eV or more."}, "notes": ["The limits are from vacancies of Na, Sc and F; the vacancy of a whole ScF₆ ion; interstitial Na, Sc and F; the antisites F on Na, F on Sc, Na on F, Sc on F, Sc on Na and Na on Sc. Net charges are in brackets, with any spin. With its electrons paired, each is taken at its usual charges, or, if it has none, at growing charges of both signs, up to one that is too great for it, and beyond 4 only as far as its ions' full charges lead. Unpaired electrons are tried where one of those states has a level for them. A listed state needn't be the defect's stable one anywhere in the gap, and at a high charge may include carriers that the host traps beside it. No molecular ion was calculated as an interstitial. The supercell has 80 atoms, and its images lie 11.1 Å apart. There, at one mean-value k-point, away from Γ, VASP relaxed 95 defect structures with PBEsol, and then, with r²SCAN, each defect's best at each charge that it held. A relaxation stops, often at its first step in the second functional, once it is predicted to gain under 4 meV more in the first or 8 meV in the second, and that gain is counted. One that runs out of steps may have up to 50 meV left. The size correction (after Kumagai and Oba) uses a static permittivity of 7 to 67 by axis.", "A limit is the Fermi level at which the first of these native defects costs nothing, and says nothing of whether a dopant dissolves or is shallow. The growth may be as rich in F as the element is at 0 K, and isn't limited by the hot gas.", "The remaining notes are on the crystal's structure and ground state.", "The gap of a halide in r²SCAN is typically 25 to 35% too narrow, by our tests."], "caution": "Some of these results are doubtful; see the notes after them.", "values": {"host_band_gap_eV": 9.33, "p_type_limit_above_valence_band_eV": 1.09, "n_type_limit_below_conduction_band_eV": 0.81, "growth_for_these_limits": "the best for each doping", "are_only_lower_bounds": true}, "structure": {"cell": {"a": 5.536, "b": 5.792, "c": 9.666, "beta": 123.73}, "sites": [["Na", "2a", 0, 0, 0], ["Na", "4e", 0.221, 0.0596, 0.7399], ["Sc", "2d", 0.5, 0, 0.5], ["F", "4e", 0.1474, 0.1792, 0.4455], ["F", "4e", 0.2483, 0.7137, 0.4198], ["F", "4e", 0.3966, 0.0682, 0.2681]], "relaxed_in": "r²SCAN", "starting_structure": "a measured one from the Crystallography Open Database"}, "ground_state": {"method": "r²SCAN", "program": "our DFT code", "energy_above_hull_meV_per_atom": 0, "magnetic_order": "none"}, "notes_on_the_results": {"notes": ["Aligned by the mean electrostatic potential, HSE06's valence-band top lies 1.05 eV below r²SCAN's, and its conduction-band bottom 0.29 eV above r²SCAN's, whose gap is 7.99 eV with the supercell's settings. The chemical potentials are bounded by the crystal's competing phases, calculated in our DFT code with r²SCAN at 0 K. Any lower form of its own formula is ignored.", "p-type limit: 1.09 eV, counted from the valence-band top into the gap. With the Fermi level there, Sc on Na (2+) costs nothing. This is in the growth that favours p-type doping most, with chemical potentials, counted from the elements at 0 K, of −5.87 eV for Na, −17.39 eV for Sc and −0.03 eV for F, in equilibrium with solid NaF from the Materials Project and solid NaF₃ (structure by analogy). The limit depends on how stable solid NaF₃ really is, for which only a predicted structure was used.", "In that growth, with the Fermi level at the valence-band top, the formation energies, in the order in which the donors would pin it, are −2.18 eV for Sc on Na (2+), −2.07 eV for the ScF₆ vacancy (3+), −0.63 eV for interstitial F (+), −0.51 eV for the F vacancy (+), −0.46 eV for interstitial Na (+), −0.70 eV for Na on F (2+), −0.32 eV for interstitial Sc (3+), 0.33 eV for F on Sc (+, spin 3/2), 1.45 eV for F on Na (+, spin 1/2), 6.18 eV for Sc on F (3+, spin 1/2), 4.71 eV for the ScF₆ vacancy (2+, spin 1/2), 5.94 eV for interstitial Sc (2+, spin 1/2), 5.35 eV for Sc on Na (+, spin 1/2), 12.19 eV for Sc on F (2+), 6.31 eV for Na on F (+, spin 1/2) and 19.53 eV for Sc on F (+, spin 1/2). For a lower form of Sc on F (2+) and Sc on F (4+) there is only a rough estimate from PBEsol, by which each would pin the Fermi level later. Sc on Na (2+) has 6 F at 2.05 Å, where Na had 6 F at 2.21 to 2.32 Å.", "n-type limit: 0.81 eV, counted from the conduction-band bottom into the gap. With the Fermi level there, the Na vacancy (−) costs nothing. This is in the growth that favours n-type doping most, with chemical potentials, counted from the elements at 0 K, of −0.07 eV for Na, 0.00 eV for Sc and −5.83 eV for F, in equilibrium with elemental Sc and solid NaF from the Materials Project.", "In that growth, with the Fermi level at the conduction-band bottom, the formation energies, in the order in which the acceptors would pin it, are −0.81 eV for the Na vacancy (−), −0.47 eV for interstitial F (−), −0.83 eV for Na on Sc (2−), −0.65 eV for F on Na (2−), −0.09 eV for the Sc vacancy (3−), 0.03 eV for the F vacancy (−), 5.83 eV for F on Sc (3−, spin 1/2), 5.86 eV for the Sc vacancy (2−, spin 1/2), 5.43 eV for F on Na (−, spin 1/2), 11.62 eV for F on Sc (2−, spin 1), 5.84 eV for Na on Sc (−, spin 1/2) and 17.91 eV for F on Sc (−, spin 1/2). Around the Na vacancy (−), its 7 nearest F (at first 2.28 to 2.73 Å away) move by 0.1 to 0.3 Å outwards.", "HSE06 often falls short in a gap this wide. DD-RSH-CAM, a hybrid whose exact exchange follows the crystal's screening in r²SCAN, puts the band edges 13.9 eV apart, by our DFT code and without spin–orbit coupling. With its edges in place of HSE06's, the same defects would give a p-type limit of 4.51 eV and an n-type limit of 2.00 eV. That can't be trusted across so large a difference, but the limits from HSE06 are probably too hopeful.", "F on Na (2+), F on Sc (2+), Na on F (4+) and Na on F (3+) are left out, since each doesn't hold that charge here, and takes electrons from the valence band or from distant atoms. F on Na (4−), F on Sc (4−), Na on F (2−), Na on F (4−), Sc on F (2−) and Sc on F (4−) are left out, since each gave no energy, so a limit may in truth lie deeper in the gap. Whether a defect holds a charge was tested only in PBEsol or r²SCAN, so a state that is left out might be held with the Fermi level between r²SCAN's band edge and HSE06's. One of the runs for each of Sc on F (4+) and F on Na (2−) gave no usable energy, so a cheaper form may have been missed. A hole or an electron in a wide orbital that is made of a band's own states is taken to move with that band's edge from r²SCAN to HSE06. The formation energies above include that change, which is 1.05 eV for F on Na (+, spin 1/2).", "A self-trapped hole in the perfect crystal, which isn't counted here, costs nothing with the Fermi level 2.26 eV above the valence-band top, so by this method it pins the Fermi level there first.", "A self-trapped electron in the perfect crystal, which isn't counted here, costs nothing with the Fermi level 1.95 eV below the conduction-band bottom, so by this method it pins the Fermi level there first."]}, "run_times": {"this_property": ["Our DFT code, r²SCAN single point (20 atoms, 36 k-points): 8 s on 4 vCPUs (AMD EPYC).", "Our DFT code, HSE06 single point with band energies (20 atoms, 24 k-points, bands at 8 k-points): 95 s on 16 vCPUs (AMD EPYC).", "Our DFT code, r²SCAN single point with band energies (20 atoms, 72 k-points, bands at 4 k-points): 17 s on 4 vCPUs (AMD EPYC).", "Our DFT code, r²SCAN DFPT Γ-point phonons, permittivity and Born charges with their ground state (20 atoms, 36 k-points, further k-points of its own for the field's response): 33 s on 16 vCPUs (AMD EPYC).", "pydefect, finite-size charge corrections, 100 runs: 2 to 4 s each on 4 vCPUs, summing to 3.9 min.", "Our DFT code, r²SCAN DFPT permittivity and Born charges with their ground state (20 atoms, 36 k-points, further k-points of its own for the field's response): 10 s on 16 vCPUs (AMD EPYC).", "Our DFT code, RPA@r²SCAN dielectric matrix at one q-point with its ground state (20 atoms, 2 k-points, 1,075 empty bands, 150 eV screening cutoff): 24 s on 16 vCPUs (AMD EPYC).", "Our DFT code, DD-RSH-CAM single point (20 atoms, 24 k-points): 84 s on 16 vCPUs (Intel Xeon).", "Our DFT code, DD-RSH-CAM's screened stand-in single point with band energies (20 atoms, 24 k-points, bands at 8 k-points): 1.8 min on 16 vCPUs (AMD EPYC).", "Its runs, timed or not, include those on the perfect crystal, and any on an element, but not those behind its hull of competing phases."]}}